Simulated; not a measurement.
{"formula": "Cm2Tc2O7", "space_group": "Fd-3m", "property": "band gap", "method": {"name": "HSE06, without phonons or spin–orbit coupling", "program": "dft", "known_error": "We have no test on such magnets, and in our tests on four magnetic dioxides of actinides HSE06 missed the measured gap by 0.3 eV on average."}, "notes": ["Whether the gap is direct is judged in the zone of the magnetic cell, which is twice as large as the crystal's primitive cell and folds its bands.", "Excitations within a partly filled d shell can absorb light far below this gap.", "The remaining notes are on the crystal's structure and ground state.", "Nearly all the compounds of Cm from which the hull is built are copies of like elements' compounds, so a missing competing phase is likelier than usual.", "r²SCAN can choose the wrong magnetic order, or give one to a crystal that really has none."], "caution": "The crystal's structure or ground state is in some doubt; see the notes after the results.", "structure": {"origin_choice": 2, "cell": {"a": 10.408}, "sites": [["Cm", "16c", 0, 0, 0], ["Tc", "16d", 0.5, 0.5, 0.5], ["O", "8a", 0.125, 0.125, 0.125], ["O", "48f", 0.4191, 0.125, 0.125]], "relaxed_in": "r²SCAN", "starting_structure": "a guess, made by putting other elements into another crystal's structure, with its cell estimated from like compounds, by learned potentials and a fit to DFT's volumes"}, "values": {"band_gap_eV": 2.77, "gap_type": "indirect", "least_direct_gap_eV": 2.89, "band_gap_with_spin_orbit_eV": null}, "ground_state": {"method": "r²SCAN", "program": "dft", "energy_above_hull_meV_per_atom": 0, "band_gap_eV": 1.45, "band_gap_with_spin_orbit_eV": 1.36, "magnetic_order": "antiferromagnetic"}, "notes_on_the_results": {"notes": ["HSE06 with spin–orbit coupling isn't set up here for magnets. The change that the coupling makes in r²SCAN would leave a gap of 2.68 eV, but what it does to this partly filled shell there needn't hold in HSE06.", "The remaining notes are on the crystal's structure and ground state.", "In its magnetic order, a distortion shifts atoms by up to 0.03 Å, which is averaged out in the structure that is given."]}, "run_times": {"this_property": ["HSE06 single point with band energies (44 atoms, 18 k-points, bands at 5 k-points, spin-polarised): 14 min on 32 vCPUs (Intel Xeon)."]}}